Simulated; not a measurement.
{"subject": "Diffusion of one Cu adatom on Al(111) with Ta in a quarter of its top layer", "series": ["Adatoms on Al(111) with Ta in a quarter of its top layer, in which the adatom changes", "Cu adatoms on Al(111), with a solute in a quarter of its top layer, in which the solute changes"], "substrate": "The cell has Al₆₀Ta₄ and one adatom, in 11.28 × 11.28 Å at 60°, and is 22.4 Å high. It was cut from the fcc crystal (a = 3.990 Å in r²SCAN+rVV10), with close-packed rows along x, and its lowest 32 atoms are held. The added element's arrangement is a chosen model, p(2×2), and wasn't compared with others, such as mixed, clustered or misfitted ones. The clean slab was relaxed in each semilocal method, also from one random shake, which found nothing lower by over 0.02 eV. No other reconstruction was tried, whatever the real face does.", "method": {"r²SCAN+rVV10": "Plane-wave PAW in the DFT code, with a cutoff of 450 eV (the middle of a smooth one), 3 × 3 k-points centred on Γ, Gaussian smearing of 0.15 eV extrapolated to zero, and a dipole correction. Sites and saddles were run without spin, unless a test of each found a lower magnetic state. Each site and saddle is converged to 0.03 eV/Å on DFT's own forces, and each saddle's DFT curvature along its path is negative or nearly zero, unless a doubt says otherwise. Forces had an SCF tolerance of 1e-6 eV an atom, which is looser than the default. Each energy had the default, and the program's search for lower electronic states.", "PBEsol": "Converged in the same way at its own lattice constant (+0.6%), with a cutoff of 420 eV. Its points began at r²SCAN+rVV10's, and it had no search of its own for other sites or paths.", "RPBE": "Converged in the same way at its own lattice constant (+1.9%), with a cutoff of 420 eV. Its points began at r²SCAN+rVV10's, and it had no search of its own for other sites or paths.", "search": "The learned potential PET-MAD-S v1.6.0 and then PET-OMAD-S v1.0.0, corrected to this case's 25 r²SCAN+rVV10 points, proposed the structures. From 9 unlike places it found 4 sites and traced 6 paths between sites, and 3 exchanges with one surface atom, of which DFT followed the lowest if it came within about 0.6 eV of the hops. Every energy here is DFT's, but which sites a saddle joins, and the stability of each point in other directions, rest on that corrected potential. An exchange that DFT didn't follow can still end far below the adatom's lowest site.", "left_out": "The energies have no zero-point or thermal part, and no spin–orbit coupling. The cell is neutral, and the surface has no defects but those named."}, "known_errors": ["No measurement on a strained, capped, alloyed or partly covered metal was compared. Against 87 measured barriers on flat faces, mostly of metals, r²SCAN+rVV10's median error is 26% (0.08 eV), more often too high than too low, which misses our mark of 20%. Between cases that share an adatom or a substrate and differ by over 0.1 eV, it has the right order in 169 of 186 pairs, with a mean error of 47% of the mean difference. The measurements have errors too, and those of different laboratories sometimes differ severalfold. On the 67 that all three have, the median errors are 25% in r²SCAN+rVV10, 26% in PBEsol and 19% in RPBE.", "Against 26 measured adsorption energies of metal atoms, nearly all on metals, r²SCAN+rVV10's median error is 26% (0.53 eV; always guessing the measured median gives 15%), and it binds too strongly in 21. That misses our mark of 10%.", "A harder search from other starts, begun on another potential, was made for 24 random cases of this sort. It changed none of 31 barriers by over 0.03 eV, and 2 more had a value in only one of the searches. Rearranged structures are only met by chance, and it met one over 0.1 eV below the usual search's lowest in 1 of those cases. In one its lowest site was 1.6 eV (20%) higher.", "In 15 random cases on flat metals, two more layers with a finer k-mesh and more vacuum changed barriers by a mean of 0.01 eV (2% of their mean size) and at most 0.03 eV, and adsorption energies by a mean of 0.04 eV (1% or less of their mean size) and at most 0.14 eV. In 1 case the larger cell gave no barrier. In one more the two cells' lowest sites were unlike structures, 2.8 eV apart.", "In 11 random cases on flat metals, a wider cell changed barriers by a mean of 0.01 eV (3% of their mean size) and at most 0.07 eV, and adsorption energies by a mean of 0.04 eV (1% of their mean size) and at most 0.11 eV. In one more the two cells' lowest sites were unlike structures, 1.1 eV apart."], "meanings": "An adsorption energy is from the clean slab and the free atom, and is negative where the atom binds. A barrier for hopping is the highest saddle on the lowest route that was found from the adatom's lowest site to a copy of it, less that site's energy. A structure counts as rearranged, and not as a site, if an atom of the slab has left its place, or if the adatom lies over 2 Å below where it would touch the slab from above (by covalent radii).", "doubts": ["Some of these results are doubtful; see the notes after them."], "energies_eV": {"barrier for hopping, in the easiest direction": {"r²SCAN+rVV10": 0.274, "PBEsol": 0.29, "RPBE": 0.272}, "adsorption energy": {"r²SCAN+rVV10": -3.084, "PBEsol": -3.171, "RPBE": -2.448}, "adsorption energy in the rearranged structure": {"r²SCAN+rVV10": -3.273}}, "agreement_between_methods": ["The barrier for hopping spans 0.018 eV among these 3 methods, or 6% of their mean size.", "The adsorption energy spans 0.723 eV among these 3 methods, or 25% of their mean size.", "They agree on the sign of each energy that more than one of them gives."], "rates_per_second": {"about": "At 25, 100, 250 and 400 °C, for crossing one copy of that saddle from the site that its barrier counts from, by transition-state theory with no tunnelling or recrossing. Every method takes r²SCAN+rVV10's prefactors, which treat the adatom alone, on a held slab, as a quantum harmonic oscillator. The prefactors haven't been checked against measurements, and an error of 0.1 eV in a barrier changes a rate 49-fold at 25 °C and 5.6-fold at 400 °C.", "hopping, in the easiest direction": {"prefactor": "1.7e12, 1.7e12, 1.7e12, 1.7e12 (from vibrations of 2.4, 2.8 and 5.3 THz at the site, and 4.0 and 5.1 THz across the saddle)", "r²SCAN+rVV10": "4.0e7, 3.4e8, 4.0e9, 1.5e10", "PBEsol": "2.2e7, 2.1e8, 2.8e9, 1.2e10", "RPBE": "4.4e7, 3.7e8, 4.1e9, 1.6e10", "fastest_over_slowest": "2, 1.8, 1.5, 1.4"}}, "routes_in_r²SCAN+rVV10": {"barrier for hopping, in the easiest direction": "Routes of this height span the whole plane. On the corrected potential one of them has 4 moves, of 1.4, 1.4, 1.8 and 1.8 Å, and advances by (5.6, 0.0) Å."}, "sites_and_saddles_in_r²SCAN+rVV10": {"lowest site": {"place": "0.2 Å from an hcp hollow (above an atom of the second layer)", "nearest_neighbours_A": "2 Al at 2.48, 1 Ta at 2.49", "height_over_the_clean_slab's_outermost_atom_A": 1.72, "most_displaced_atom_of_the_slab": "Ta, by 0.06 Å", "adatom's_Bader_charge_e": -0.81, "adatom's_Hirshfeld_moment_muB": 0.0, "change_in_the_work_function_eV": -0.11, "atoms_around_the_adatom_A": "Cu 0.00 0.00 0.00; Al -1.62 0.72 -1.73; Al -0.18 -1.77 -1.73; Ta 1.27 0.73 -2.00; Al -0.16 3.16 -1.72; Al 2.65 -1.73 -1.72; Al -3.00 -1.73 -1.71; Al -0.19 -0.11 -4.15"}, "saddle of the hop": {"energy_over_the_lowest_site_eV": 0.274, "place": "a bridge", "nearest_neighbours_A": "2 Al at 2.33, 1 Al at 2.64, 1 Ta at 3.18", "height_over_the_clean_slab's_outermost_atom_A": 1.62, "most_displaced_atom_of_the_slab": "Al, by 0.19 Å", "adatom's_Hirshfeld_moment_muB": 0.0, "change_in_the_work_function_eV": -0.07, "adatom's_rough_share_of_the_motion_along_the_path": 0.92, "atoms_around_the_adatom_A": "Cu 0.00 0.00 0.00; Al 0.90 -1.23 -1.76; Al -0.62 1.40 -1.76; Al -1.92 -1.11 -1.44; Ta 2.23 1.29 -1.87; Ta -0.58 -3.61 -1.93; Ta -3.42 1.30 -1.93; Al 0.84 0.48 -4.06; Al 3.68 -1.15 -1.63; Al 0.84 3.76 -1.63"}, "other site 1": {"energy_over_the_lowest_site_eV": 0.001, "place": "0.2 Å from an fcc hollow (above no atom of the second layer)", "nearest_neighbours_A": "1 Ta at 2.48, 2 Al at 2.49", "height_over_the_clean_slab's_outermost_atom_A": 1.72, "most_displaced_atom_of_the_slab": "Ta, by 0.04 Å", "adatom's_Bader_charge_e": -0.82, "adatom's_Hirshfeld_moment_muB": 0.0, "change_in_the_work_function_eV": -0.11, "atoms_around_the_adatom_A": "Cu 0.00 0.00 0.00; Ta -1.25 -0.72 -2.01; Al 1.64 -0.72 -1.73; Al 0.19 1.78 -1.73; Al -2.63 1.73 -1.71; Al 0.19 -3.15 -1.72; Al 3.02 1.74 -1.73"}, "other site 2": {"energy_over_the_lowest_site_eV": 0.236, "place": "an fcc hollow (above no atom of the second layer)", "nearest_neighbours_A": "3 Al at 2.39", "height_over_the_clean_slab's_outermost_atom_A": 1.68, "most_displaced_atom_of_the_slab": "Al, by 0.06 Å", "adatom's_Bader_charge_e": -1.06, "adatom's_Hirshfeld_moment_muB": 0.0, "change_in_the_work_function_eV": -0.09, "atoms_around_the_adatom_A": "Cu 0.00 0.00 0.00; Al 0.00 1.68 -1.70; Al 1.45 -0.84 -1.70; Al -1.45 -0.84 -1.70; Ta 2.83 1.63 -1.98; Ta -2.84 1.63 -1.98; Ta 0.00 -3.28 -1.98"}, "rearranged structure": {"energy_over_the_lowest_site_eV": -0.189, "nearest_neighbours_A": "1 Al at 2.40, 1 Al at 2.52, 1 Al at 2.54, 1 Al at 2.63, 1 Al at 2.69, 1 Al at 2.71, 1 Ta at 2.72, 1 Al at 2.87, 1 Al at 2.90, 1 Ta at 3.09", "height_over_the_clean_slab's_outermost_atom_A": -0.49, "most_displaced_atom_of_the_slab": "Al, by 1.90 Å, with its neighbours 1 Cu at 2.40, 1 Ta at 2.67 Å", "adatom's_Bader_charge_e": -1.5, "adatom's_Hirshfeld_moment_muB": 0.0, "change_in_the_work_function_eV": 0.06, "atoms_around_the_adatom_A": "Cu 0.00 0.00 0.00; Al -0.58 1.03 2.09; Al 1.37 -0.68 -2.00; Al -1.48 -0.68 -1.95; Al -0.08 1.76 -1.95; Al -1.45 -2.22 0.48; Al 2.67 0.17 0.46; Ta 1.36 -2.35 0.16; Al -2.83 0.19 0.45; Al 1.28 2.56 0.47; Ta -1.51 2.68 0.20; Al -0.08 -3.13 -1.99; Al 2.74 1.77 -1.98; Al -2.89 1.78 -1.97"}}, "clean_surface": {"work_function_eV": {"r²SCAN+rVV10": 4.21, "PBEsol": 4.18, "RPBE": 4.0}, "top_layer's_d_band_centre_from_the_Fermi_level_eV": {"r²SCAN+rVV10": {"Ta": 0.43}}}, "free_atom": {"moment_muB": {"r²SCAN+rVV10": 1.0, "PBEsol": 1.0, "RPBE": 1.0}}, "notes_on_the_results": {"doubts": ["The search met a structure in which the atom has gone beneath the surface, or displaced or reacted with its atoms, and which is 0.19 eV lower in r²SCAN+rVV10. So any barriers are those of a metastable adatom, and the barrier to that structure, which wasn't calculated, may be lower."]}, "run_times": ["r²SCAN+rVV10 relaxation of a bulk metal in the DFT code (1 atoms): 7 s on 8 vCPUs (AMD EPYC).", "r²SCAN+rVV10 relaxation of a clean slab (64 atoms): 125 s on 16 vCPUs (AMD EPYC).", "search for sites and paths on the learned potential PET-MAD-S v1.6.0 (65 atoms): 656 s on 8 vCPUs (Intel Xeon).", "r²SCAN+rVV10 single points that steer the search in the DFT code, 4 runs (65 atoms): 31 to 115 s each on 16 vCPUs (AMD EPYC 9755, Intel Xeon 6975P-C).", "search for sites and paths on the learned potential PET-OMAD-S v1.0.0, corrected to the DFT points so far, 6 runs (65 atoms): 169 to 438 s each on 8 vCPUs (AMD EPYC, Intel Xeon).", "r²SCAN+rVV10 points that settle a minimum, and its search for lower states, in the DFT code, 3 runs (65 atoms): 241 to 330 s each on 16 vCPUs (AMD EPYC, Intel Xeon).", "r²SCAN+rVV10 points that settle a saddle, and its search for lower states, in the DFT code (65 atoms): 363 s on 16 vCPUs (Intel Xeon).", "r²SCAN+rVV10 single point of a clean slab, with the search for lower states, in the DFT code (64 atoms): 303 s on 16 vCPUs (Intel Xeon 6975P-C).", "r²SCAN+rVV10 states of a free atom in the DFT code (1 atoms): 31 s on 8 vCPUs (AMD EPYC).", "r²SCAN+rVV10 single points for the adatom's vibrations in the DFT code, 2 runs (65 atoms): 142 to 170 s each on 16 vCPUs (AMD EPYC 9755, Intel Xeon 6975P-C).", "PBEsol relaxation of a bulk metal in the DFT code (1 atoms): 5 s on 8 vCPUs (AMD EPYC).", "PBEsol relaxation of a clean slab, 2 runs (64 atoms): 27 to 168 s each on 16 vCPUs (AMD EPYC, Intel Xeon).", "PBEsol single point of a clean slab, with the search for lower states, in the DFT code (64 atoms): 78 s on 16 vCPUs (AMD EPYC).", "PBEsol states of a free atom in the DFT code (1 atoms): 11 s on 8 vCPUs (AMD EPYC).", "PBEsol points that settle a saddle, and its search for lower states, in the DFT code (65 atoms): 164 s on 16 vCPUs (Intel Xeon).", "PBEsol points that settle a minimum, and its search for lower states, in the DFT code, 3 runs (65 atoms): 91 to 126 s each on 16 vCPUs (AMD EPYC, Intel Xeon).", "RPBE relaxation of a bulk metal in the DFT code (1 atoms): 6 s on 8 vCPUs (AMD EPYC).", "RPBE relaxation of a clean slab, 2 runs (64 atoms): 23 to 104 s each on 16 vCPUs (AMD EPYC, Intel Xeon).", "RPBE single point of a clean slab, with the search for lower states, in the DFT code (64 atoms): 120 s on 16 vCPUs (AMD EPYC).", "RPBE states of a free atom in the DFT code (1 atoms): 11 s on 8 vCPUs (AMD EPYC).", "RPBE points that settle a saddle, and its search for lower states, in the DFT code (65 atoms): 221 s on 16 vCPUs (Intel Xeon).", "RPBE points that settle a minimum, and its search for lower states, in the DFT code, 3 runs (65 atoms): 92 to 119 s each on 16 vCPUs (AMD EPYC).", "r²SCAN+rVV10 points that settle a minimum, and its search for lower states, in the DFT code (65 atoms): 37 s on one H100."]}